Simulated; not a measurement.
{"title": "Selective deposition: a molecule's loss from a full layer of aniline on bare Co(0001), by H₂O [water]", "notation": "A star marks what is bound to the surface. Where an atom or a bond is called the face's, it may be the layer's.", "scope": "Only a few sorts of loss were searched, and “the by-product” is whatever leaves the layer. The co-reactant has to react within the layer. Any that splits elsewhere on the metal and diffuses in is left out. No other isomer of what leaves was searched.", "series": [{"series": "Selective deposition: a molecule's loss from a layer of aniline on each surface, by H₂O [water]", "what_changes": "the surface"}, {"series": "Selective deposition: a molecule's loss from a layer of each inhibitor on bare Co(0001), by H₂O [water]", "what_changes": "the inhibitor"}, {"series": "Selective deposition: a molecule's loss from a layer of aniline on bare Co(0001), by each co-reactant", "what_changes": "the co-reactant"}], "method": {"slab": "The slab was cut from the bulk crystal, with 4 atomic layers. The lowest 2 are held at the bulk's places. Its pattern was then repeated in a wider cell. It carries a layer of C₆H₆N from aniline, held by N–Co and C–Co bonds (aniline → C₆H₆N* + ½ H₂), with 3 in the cell, or 2.0 per nm². Learned potentials proposed that packing, and it's full by our own criterion. For each sort of loss up to three molecules were tried, from the half that the potential finds better held (or the nearest pairs, for a disulfide), and the easiest is given. A weaker one may go sooner, and the last ones later. For this record DFT relaxed all but the 56 held atoms of the slab's 151 (Co₁₁₂C₁₈H₁₈N₃), in a periodic cell of 13.03 by 13.03 Å at 120° (1.47 nm²) that is 25 Å high.", "dft": "Plane-wave PAW DFT in our DFT code, with a cutoff of 540 eV (around which the plane waves fade out), a 2×2 mesh of k-points shifted from Γ by 0.5 and 0.5 of a step, Gaussian smearing of 0.2 eV and a dipole correction. Each gas is one molecule in a box, at the same cutoff. Structures were converged on r²SCAN+rVV10's own forces, to 0.03 eV/Å unless a doubt says otherwise, by our optimiser, in which a learned potential only chooses the next point. Each energy is then a single point with a search for lower electronic states, magnetic ones included. That search keeps the slab's magnetic order.", "search_for_poses": "The bound state is the lowest unreacted one that the searches for reactions met, so only places near the reacting sites were tried.", "search_for_reactions": "The sorts of reaction were chosen by rule, from the molecule's groups and the face's sites. Each was searched with the potential PET-MAD (PET-MAD-S 1.6, learned from r²SCAN without spin), with D3(BJ) added, from many docked starts at a few sites of each kind, by climbing from half-made bonds and by driving them. DFT followed the likeliest paths of the likeliest sorts, going by their tops and by how firmly their products are held. A product is its own path's, and a lower one may lie at another site. A saddle has a negative curvature in DFT, and was followed down on both sides. No barrier was searched for between the gas, the bound state and a path's own start. A lower path, or another reaction altogether, may exist.", "warnings": "The optimiser's points go through the program's interface for dynamics, which can warn of a trajectory's energy whenever the search jumps to an unrelated structure. A real change of electronic state at a given structure shows against its single point, and is then listed as a doubt.", "states": "All of these are r²SCAN+rVV10's, unless a key names another method. An atom's number is its place in the cell, and a bonded neighbour is any atom within about 1.3 times the sum of the covalent radii, which at a saddle can be a mere contact. Energies count from the surface before the step, with any arriving gas far away. An imaginary wavenumber is from DFT's curvature along a direction that the optimiser's model gave, so its size is a lower limit. Atoms' moments are Hirshfeld's. Where a molecule has no bound empty level, its LUMO is a state of its box. A d band's centre is taken from 10 eV below the Fermi level to 5 eV above. The dipole is the whole cell's, and is positive where its positive end is on top. Positions are those of the molecule and the atoms that hold it, with the vacuum along +z."}, "known_errors": ["This method's transition states missed our check against measurements: r²SCAN+rVV10 put 18 of 19, mostly of small molecules on silicon and metals, lower against the gas than experiments do, and was off by 0.38 eV on average (76% of their mean size, or 3.7 decades in a rate at 250 °C), and rev-vdW-DF2 by 0.30 eV (59%). A second check judged r²SCAN+rVV10's mean errors by pass marks that we fixed beforehand. Its measurements are mostly of small molecules, and its desorptions mostly of weakly bound ones, near 200 K. The 55 free-energy barriers to desorption from metals were 22% off, mostly too high, which passes, but is no better than guessing one value for all (rev-vdW-DF2 was 30% off, mostly too low, and misses). Without Au and Ag r²SCAN+rVV10's error is 32%, which would miss. The 31 on bare oxides and graphite were 18% off, which passes (rev-vdW-DF2 was 29% off, and misses). The 20 prefactors of desorption were 1.5 decades off, mostly too high, which only just passes, but is no better than guessing one value for all. The 16 free-energy barriers to a first reaction on metals were 26% off, mostly too low, which misses (rev-vdW-DF2 was 26% off, mostly too low, and misses). The 14 free-energy barriers to a layer's decomposition on metals were 51% off, mostly too high, which misses, and is no better than guessing one value for all (rev-vdW-DF2 was 50% off, and misses). The worst was four times too high, in a perfect layer that left its fragments no free site, and 3 more layers gave no value. The 10 chances that a precursor reacts at a collision were 4.2 decades off, too high in 8, which misses, and is no better than guessing one value for all (rev-vdW-DF2 was 4.0 decades off, too high in 8, and misses). About half of those references are our estimates from the dose that saturates a face, whereas the calculation is for its best site. The 12 chances that H₂ or CH₄ reacts at a collision with a metal were 1.6 decades off, too high in 12, which passes (rev-vdW-DF2 was 1.0 decades off, too high in 10, and passes). The 43 full layers' densities were 27% off, which misses. On metals the outcome was right for 42 of 43 molecules that react on heating, and 18 of 27 that leave whole, which misses. Another 5 of its slowest cases hadn't ended. No rate was checked for a precursor of Mo, Ru or Hf, on a native oxide, or for any precursor on a layer.", "Four cases with cobalt's spin, three of them on its oxide, were repeated in VASP as r²SCAN+rVV10 single points. Of their 14 energies, 12 agree within 0.03 eV (by 1% of their mean size, on average). The other two are 0.4 and 1.1 eV higher in VASP (32% and 24%), which kept another spin in the first, and probably another electronic state in the second. Two repeats on the metal didn't finish.", "Outside the rates, energies are electronic ones, extrapolated to no smearing, with no zero-point, thermal or entropy terms and no spin–orbit coupling. They hold for this slab and coverage, and the slab's size wasn't varied for this case.", "The layer is one small, perfect patch, and its neighbours' rearranging adds noise to every energy. A molecule beside a gap, a step or an earlier loss may go much sooner. One that has made further bonds to the face or to its neighbours, which this layer leaves out, may go much later.", "These are calculated steps on ideal slabs, and no forecast of whether or where a film grows, even where the methods agree. A rule that we built on such steps called 22 of 50 published cases of selective deposition rightly (44%), where always saying “no selectivity” gets 25."], "doubts": ["Some of these results are doubtful; see the notes after them."], "binding": {"reference": "The binding counts from another form of the surface, 0.08 eV above the prepared one in r²SCAN+rVV10, which was met in this search, so that the surface's own rearrangement isn't taken for binding. “The surface alone” below is that form, whose levels and dipole can differ from the prepared one's.", "value": {"quantity": "adsorption energy, which is negative where it binds. With its sign turned it's the barrier to desorption, if none lies in the way of adsorption", "eV": {"r²SCAN+rVV10": -0.82, "optB88-vdW": -0.49, "rev-vdW-DF2": -0.48, "RPBE": -0.06}}, "held_by": "1 hydrogen bond between its H and the face's N and 1 hydrogen bond between its O and the face's H", "shortest_distances_Å": {"its H to the face's N": 2.2, "its O to the face's H": 2.13}, "states": {"the surface alone": {"bonded_neighbours_Å": {"Co102": "N139 2.02, 9 Co at 2.43 to 2.51", "N139": "H146 1.02, C140 1.40, Co102 2.02, Co98 2.11"}, "bader_charges_e": {"Co102": 0.23, "N139": -1.2}, "moments_muB": {"cell": 199.21, "Co102": 1.87, "N139": 0.06}, "work_function_eV": 3.28, "d_band_centres_from_the_fermi_level_eV": {"Co102": -1.9}, "cell's_moment_by_method_muB": {"r²SCAN+rVV10": 199.2, "rev-vdW-DF2": 182.1, "optB88-vdW": 181.2, "RPBE": 184.8}, "dipole_e_Å": 1.52}, "the free molecule": {"bonded_neighbours_Å": {"O152": "H153 0.96, H154 0.96", "H153": "O152 0.96", "H154": "O152 0.96"}, "bader_charges_e": {"O152": -1.13, "H153": 0.57, "H154": 0.57}, "homo_lumo_gap_eV": {"r²SCAN+rVV10": 7.22}}, "the bound molecule": {"bonded_neighbours_Å": {"Co102": "9 Co at 2.34 to 2.49", "N139": "H146 1.02, C140 1.39, Co98 2.05, Co93 2.22", "O152": "H154 0.97, H153 0.97", "H153": "O152 0.97", "H154": "O152 0.97"}, "bader_charges_e": {"Co102": -0.03, "N139": -1.21, "O152": -1.19, "H153": 0.59, "H154": 0.54, "sum over the atoms from the gas": -0.06}, "moments_muB": {"cell": 199.77, "Co102": 1.82, "N139": 0.1, "O152": -0.01, "H153": 0.0, "H154": -0.01}, "work_function_eV": 3.56, "dipole_e_Å": 1.3}}, "vibrations": {"method": "r²SCAN+rVV10, harmonic, with imaginary wavenumbers written as negative", "moving_atoms": "H4NO", "zero_point_energy_less_the_reactants_eV": 0.1, "wavenumbers_per_cm": [3630, 3575, 3367, 3259, 1636, 1290, 1153, 893, 793, 647, 524, 448, 405, 346, 321, 130, 120, 62]}, "positions_Å": "Co93 0.93 1.12 12.05; Co98 3.28 1.85 12.11; Co102 5.09 0.21 11.92; N139 2.13 1.78 13.80; C140 1.14 0.83 14.01; H146 1.83 2.68 14.18; O152 4.68 0.45 15.09; H153 3.96 0.99 14.72; H154 4.84 -0.19 14.37"}, "reactions": [{"sort": "the group's replacement by the co-reactant", "equation": "C₆H₆N* + H₂O → aniline + OH*", "reacting_bonds": {"where_the_path's_search_began": "at a Co atom bonded to nine Co and one N, for the second molecule that was tried", "bonds_to_form": ["H153–N139"], "bonds_to_break": ["O152–H153"], "pairs_that_the_search_drew_together": ["O152–Co102"], "bonds_free_to_break_or_stay": ["N139–Co98", "N139–Co102", "C140–Co97", "C141–Co97", "C142–Co92", "C143–Co92", "C144–Co93", "C145–Co93"]}, "outcome": "One saddle was found on the path.", "doubts": ["Some of these results are doubtful; see the notes after them."], "reference": "Its energies count from another form of the surface, 0.08 eV above the prepared one in r²SCAN+rVV10.", "values": [{"quantity": "barrier, from the bound molecule to the highest saddle"}, {"quantity": "energy of the highest saddle, from the reactants apart", "eV": {"optB88-vdW": -0.48, "RPBE": -0.01}}, {"quantity": "reaction energy with all the products on the surface, from the reactants apart", "eV": {"optB88-vdW": -0.79, "rev-vdW-DF2": -0.74, "RPBE": -0.1}}, {"quantity": "reaction energy with the by-product in the gas, from the reactants apart", "eV": {"optB88-vdW": 0.44, "rev-vdW-DF2": 0.61, "RPBE": -1.03}}, {"quantity": "desorption energy of the by-product, which includes the surface's relaxation afterwards, with no barrier searched for", "eV": {"r²SCAN+rVV10": 1.27, "optB88-vdW": 1.23, "rev-vdW-DF2": 1.35, "RPBE": -0.92}}], "notes": ["The path was built on another form of the surface, to which the potential relaxed it. In DFT that lies 0.08 eV above the prepared one, whose place it takes as the reference.", "Where two minima follow each other on the path, the saddle between them wasn't located. They can differ in conformation or in bonding."], "states": [{"state": "the path's start", "is": "a minimum", "lengths_Å": {"H153–N139": 1.78, "O152–H153": 1.0, "O152–Co102": 3.2, "N139–Co98": 2.07, "N139–Co102": 3.16, "C140–Co97": 2.49, "C141–Co97": 2.07, "C142–Co92": 2.23, "C143–Co92": 2.08, "C144–Co93": 2.38, "C145–Co93": 2.07}}, {"state": "intermediate 1", "is": "a minimum", "energy_eV": -0.49, "lengths_Å": {"H153–N139": 1.77, "O152–H153": 1.0, "O152–Co102": 3.28, "N139–Co98": 2.08, "N139–Co102": 3.23, "C140–Co97": 2.51, "C141–Co97": 2.05, "C142–Co92": 2.28, "C143–Co92": 2.07, "C144–Co93": 2.42, "C145–Co93": 2.07}, "bonded_neighbours_Å": {"Co92": "C143 2.07, C142 2.28, 9 Co at 2.41 to 2.55", "Co93": "C145 2.07, 9 Co at 2.41 to 2.57", "Co97": "C141 2.05, 9 Co at 2.40 to 2.57", "Co98": "N139 2.08, 9 Co at 2.42 to 2.57", "Co102": "9 Co at 2.33 to 2.49", "N139": "H146 1.02, C140 1.37, Co98 2.08", "C140": "N139 1.37, C145 1.44, C141 1.44", "C141": "H147 1.08, C142 1.44, C140 1.44, Co97 2.05", "C142": "H148 1.09, C143 1.42, C141 1.44, Co92 2.28", "C143": "H149 1.08, C142 1.42, C144 1.43, Co92 2.07", "C144": "H150 1.09, C145 1.42, C143 1.43", "C145": "H151 1.08, C144 1.42, C140 1.44, Co93 2.07", "O152": "H154 0.97, H153 1.00", "H153": "O152 1.00"}, "bader_charges_e": {"Co92": 0.1, "Co93": 0.1, "Co97": 0.11, "Co98": 0.21, "Co102": 0.01, "N139": -1.17, "C140": 0.4, "C141": -0.14, "C142": -0.13, "C143": -0.12, "C144": -0.13, "C145": -0.14, "O152": -1.2, "H153": 0.61}, "moments_muB": {"cell": 199.37, "Co92": 1.55, "Co93": 1.61, "Co97": 1.6, "Co98": 1.81, "Co102": 1.85, "N139": 0.01, "C140": -0.01, "C141": -0.06, "C142": -0.02, "C143": -0.04, "C144": 0.0, "C145": -0.04, "O152": -0.01, "H153": 0.0}, "work_function_eV": 3.7, "dipole_e_Å": 1.18}, {"state": "the saddle", "is": "a saddle", "lengths_Å": {"H153–N139": 1.77, "O152–H153": 1.0, "O152–Co102": 3.15, "N139–Co98": 2.04, "N139–Co102": 3.3, "C140–Co97": 2.56, "C141–Co97": 2.1, "C142–Co92": 2.08, "C143–Co92": 2.21, "C144–Co93": 2.61, "C145–Co93": 2.11}, "angles_deg": {"O152–H153–N139": 172, "Co98–N139–H153": 111, "Co102–N139–H153": 65}, "imaginary_wavenumber_per_cm": 46, "bonded_neighbours_Å": {"Co92": "C142 2.08, C143 2.21, 9 Co at 2.41 to 2.62", "Co93": "C145 2.11, C140 2.34, 9 Co at 2.37 to 2.62", "Co97": "C141 2.10, 9 Co at 2.41 to 2.54", "Co98": "N139 2.04, 9 Co at 2.43 to 2.55", "Co102": "9 Co at 2.34 to 2.49", "N139": "H146 1.02, C140 1.38, Co98 2.04", "C140": "N139 1.38, C145 1.44, C141 1.45, Co93 2.34", "C141": "H147 1.09, C142 1.45, C140 1.45, Co97 2.10", "C142": "H148 1.08, C143 1.43, C141 1.45, Co92 2.08", "C143": "H149 1.09, C142 1.43, C144 1.44, Co92 2.21", "C144": "H150 1.09, C145 1.44, C143 1.44, Co112 2.20", "C145": "H151 1.09, C144 1.44, C140 1.44, Co93 2.11", "O152": "H154 0.97, H153 1.00", "H153": "O152 1.00"}, "bader_charges_e": {"Co92": 0.09, "Co93": 0.1, "Co97": 0.11, "Co98": 0.22, "Co102": 0.0, "N139": -1.16, "C141": -0.14, "C142": -0.13, "C143": -0.14, "C144": -0.13, "C145": -0.15, "O152": -1.21, "H153": 0.61}, "moments_muB": {"cell": 199.16, "Co92": 1.51, "Co93": 1.63, "Co97": 1.62, "Co98": 1.8, "Co102": 1.85, "N139": 0.0, "C140": -0.03, "C141": -0.05, "C142": -0.06, "C143": -0.01, "C144": -0.04, "C145": -0.04, "O152": 0.0, "H153": 0.0}, "work_function_eV": 3.69, "dipole_e_Å": 1.19, "other_bonds_since_the_reactants": "Co112–C144 formed"}, {"state": "intermediate 2", "is": "a minimum", "energy_eV": -0.82, "lengths_Å": {"H153–N139": 2.2, "O152–H153": 0.97, "O152–Co102": 3.2, "N139–Co98": 2.05, "N139–Co102": 3.84, "C140–Co97": 3.0, "C141–Co97": 2.38, "C142–Co92": 2.02, "C143–Co92": 2.41, "C144–Co93": 3.23, "C145–Co93": 2.38}, "bonded_neighbours_Å": {"Co92": "C142 2.02, C141 2.25, 9 Co at 2.41 to 2.58", "Co93": "C140 2.00, N139 2.22, 9 Co at 2.40 to 2.57", "Co97": "9 Co at 2.38 to 2.55", "Co98": "N139 2.05, 9 Co at 2.44 to 2.55", "Co102": "9 Co at 2.34 to 2.49", "N139": "H146 1.02, C140 1.39, Co98 2.05, Co93 2.22", "C140": "N139 1.39, C141 1.44, C145 1.44, Co93 2.00", "C141": "H147 1.09, C142 1.43, C140 1.44, Co92 2.25", "C142": "H148 1.08, C141 1.43, C143 1.43, Co92 2.02", "C143": "H149 1.09, C142 1.43, C144 1.43", "C144": "H150 1.08, C145 1.43, C143 1.43, Co112 2.06", "C145": "H151 1.09, C144 1.43, C140 1.44", "O152": "H154 0.97, H153 0.97", "H153": "O152 0.97"}, "bader_charges_e": {"Co92": 0.12, "Co93": 0.19, "Co97": 0.05, "Co98": 0.19, "Co102": -0.03, "N139": -1.21, "C140": 0.33, "C141": -0.18, "C142": -0.12, "C143": -0.15, "C144": -0.12, "C145": -0.15, "O152": -1.19, "H153": 0.59}, "moments_muB": {"cell": 199.77, "Co92": 1.53, "Co93": 1.68, "Co97": 1.78, "Co98": 1.84, "Co102": 1.82, "N139": 0.1, "C140": -0.05, "C141": 0.0, "C142": -0.06, "C143": 0.01, "C144": -0.08, "C145": 0.02, "O152": -0.01, "H153": 0.0}, "work_function_eV": 3.56, "dipole_e_Å": 1.3, "other_bonds_since_the_reactants": "Co92–C141, Co93–N139, Co93–C140 and Co112–C144 formed"}, {"state": "the path's end", "is": "a minimum", "lengths_Å": {"H153–N139": 1.04, "O152–H153": 1.71, "O152–Co102": 1.92, "N139–Co98": 2.14, "N139–Co102": 3.33, "C140–Co97": 2.85, "C141–Co97": 2.34, "C142–Co92": 2.03, "C143–Co92": 2.52, "C144–Co93": 2.88, "C145–Co93": 2.21}, "bonded_neighbours_Å": {"Co92": "C142 2.03, C141 2.27, 9 Co at 2.42 to 2.57", "Co93": "C140 2.12, C145 2.21, 9 Co at 2.38 to 2.57", "Co97": "C141 2.34, 9 Co at 2.35 to 2.55", "Co98": "N139 2.14, 9 Co at 2.41 to 2.55", "Co102": "O152 1.92, 9 Co at 2.40 to 2.63", "N139": "H146 1.01, H153 1.04, C140 1.42, Co98 2.14", "C140": "C145 1.41, C141 1.44, N139 1.42, Co93 2.12", "C141": "H147 1.09, C142 1.43, C140 1.44, Co92 2.27, Co97 2.34", "C142": "H148 1.08, C141 1.43, C143 1.43, Co92 2.03", "C143": "H149 1.08, C144 1.43, C142 1.43, Co112 2.30", "C144": "H150 1.08, C143 1.43, C145 1.45, Co112 2.11", "C145": "H151 1.09, C140 1.41, C144 1.45, Co93 2.21", "O152": "H154 0.96, Co102 1.92", "H153": "N139 1.04"}, "bader_charges_e": {"Co92": 0.12, "Co93": 0.1, "Co97": 0.08, "Co98": 0.17, "Co102": 0.3, "N139": -1.17, "C140": 0.27, "C141": -0.18, "C142": -0.12, "C143": -0.12, "C144": -0.11, "C145": -0.12, "O152": -1.19, "H153": 0.51}, "moments_muB": {"cell": 199.35, "Co92": 1.55, "Co93": 1.58, "Co97": 1.77, "Co98": 1.79, "Co102": 1.92, "N139": -0.01, "C140": -0.05, "C141": -0.01, "C142": -0.06, "C143": -0.01, "C144": -0.08, "C145": -0.01, "O152": 0.06, "H153": 0.0}, "work_function_eV": 3.2, "dipole_e_Å": 1.59, "other_bonds_since_the_reactants": "Co92–C141, Co93–C140, Co112–C143 and Co112–C144 formed"}, {"state": "the surface after the step", "is": "a minimum", "lengths_Å": {"O152–Co102": 1.98}, "bonded_neighbours_Å": {"Co92": "9 Co at 2.40 to 2.46", "Co93": "9 Co at 2.39 to 2.46", "Co97": "9 Co at 2.33 to 2.49", "Co98": "9 Co at 2.36 to 2.46", "Co102": "O152 1.98, 9 Co at 2.40 to 2.54", "O152": "H154 0.96, Co102 1.98, Co88 2.02"}, "bader_charges_e": {"Co92": -0.04, "Co93": -0.03, "Co97": -0.03, "Co98": -0.03, "Co102": 0.23, "O152": -1.2}, "moments_muB": {"cell": 200.02, "Co92": 1.78, "Co93": 1.8, "Co97": 1.79, "Co98": 1.83, "Co102": 1.87, "O152": 0.09}, "work_function_eV": 3.58, "cell's_moment_by_method_muB": {"r²SCAN+rVV10": 200.0, "rev-vdW-DF2": 184.0, "optB88-vdW": 183.2, "RPBE": 186.4}, "dipole_e_Å": 1.28, "other_bonds_since_the_reactants": "Co88–O152 formed"}, {"state": "the leaving gas", "is": "a molecule of C₆H₇N", "lengths_Å": {"H153–N139": 1.01}, "bonded_neighbours_Å": {"N139": "H153 1.01, H146 1.01, C140 1.39", "C140": "N139 1.39, C141 1.40, C145 1.40", "C141": "H147 1.08, C142 1.39, C140 1.40", "C142": "H148 1.08, C141 1.39, C143 1.39", "C143": "H149 1.08, C142 1.39, C144 1.39", "C144": "H150 1.08, C145 1.39, C143 1.39", "C145": "H151 1.08, C144 1.39, C140 1.40", "H153": "N139 1.01"}, "bader_charges_e": {"N139": -1.15, "C141": -0.02, "C142": -0.01, "C143": -0.02, "C144": -0.01, "C145": -0.02}, "homo_lumo_gap_eV": {"r²SCAN+rVV10": 4.29}}], "positions_Å": {"the saddle": "Co92 6.97 9.87 12.07; Co93 7.43 12.46 12.03; Co97 9.28 10.72 12.06; Co98 9.83 13.14 12.15; Co102 11.61 11.50 11.92; Co112 5.17 11.56 12.10; N139 9.63 12.88 14.17; C140 8.51 12.09 14.08; C141 8.68 10.65 14.07; C142 7.50 9.81 14.08; C143 6.18 10.36 14.07; C144 6.02 11.79 14.12; C145 7.18 12.63 14.12; H146 9.36 13.79 14.53; H147 9.58 10.27 14.54; H148 7.62 8.79 14.45; H149 5.36 9.73 14.39; H150 5.10 12.19 14.53; H151 7.08 13.66 14.43; O152 11.79 11.41 15.06; H153 11.01 11.99 14.82; H154 11.89 10.85 14.27", "the surface after the step": "Co88 11.11 9.13 12.08; Co92 6.98 9.95 11.98; Co93 7.44 12.37 11.97; Co97 9.25 10.77 11.93; Co98 9.78 13.14 11.94; Co102 11.56 11.54 12.06; O152 11.68 10.31 13.61; H154 10.91 10.47 14.18"}, "notes_on_the_results": {"doubts": ["Its top has no imaginary vibration among the atoms that were moved, so it's very flat, or needs more of the face to move.", "O152–H153 parted between intermediate 2 and the path's end, where no saddle was located, so the saddles given are those of other parts of the step."]}}], "rates": {"about": "Rates are by transition-state theory, from each named method's energies on r²SCAN+rVV10's structures, with a value for each temperature. The spread is the range of the methods' logarithms. rev-vdW-DF2 and optB88-vdW are close kin, so their agreement shows little. Gases are ideal, with their translation, rigid rotation, symmetry number and spin. Calculated vibrations are r²SCAN+rVV10's harmonic ones, of the whole molecule and of the surface's light atoms that it engages. A small imaginary one counts as real, and any under 50 cm⁻¹ is raised to that. Every site is taken to cover 0.2 nm², to match the calculated one, to ignore its neighbours and to trap each molecule that strikes it while it's empty. Desorption follows from that by detailed balance. “At once” marks a constant over kT/h, about 10¹³ s⁻¹, where this theory fails and no spread is given. A reaction's rate is how fast an unreacted site is converted for good, if that were its only reaction. A layer's group that leaves as a molecule counts as lost only once it's in the gas. The rate includes the wait for a molecule, so it can't exceed the collisions, and methods that all reach that limit may still differ on the barrier. Tunnelling, other conformers and a weakly bound molecule's free gliding are left out, so the spread isn't the whole error. These are single steps on an ideal face, and not rates of growth. Where a top has no imaginary vibration, its softest one is taken as the reaction's.", "celsius": [150, 250, 350, 450], "gas_pressure_Pa": 10, "log10_collisions_with_a_site_per_second": [4.8, 4.7, 4.7, 4.7], "the_whole_molecule": {"vibrations": "calculated", "entropy_of_adsorption_J_per_mol_K_at_250_C_and_1_bar": -133, "desorption": {"log10_prefactor_per_second_at_250_C": 15.5, "log10_rate_constant_per_second": {"r²SCAN+rVV10": [7.1, 8.7, 9.8, 10.5], "rev-vdW-DF2": [11.0, 11.9, 12.5, 12.8], "optB88-vdW": [11.0, 11.9, 12.4, 12.8], "spread": [3.9, 3.2, 2.7, 2.3]}}, "log10_share_of_sites_taken_if_it_did_not_react": {"r²SCAN+rVV10": [-2.3, -4.0, -5.1, -5.9], "rev-vdW-DF2": [-6.2, -7.2, -7.8, -8.2], "optB88-vdW": [-6.2, -7.1, -7.7, -8.2], "spread": [3.9, 3.2, 2.7, 2.3]}}, "reactions": [{"equation": "C₆H₆N* + H₂O → aniline + OH*", "vibrations": "calculated", "over_its_transition_state_from_the_bound_molecule": {"log10_prefactor_per_second_at_250_C": 11.9, "log10_rate_constant_per_second": {"rev-vdW-DF2": [11.5, 11.6, 11.7, 11.7], "optB88-vdW": [12.1, 12.1, 12.1, 12.0]}}, "log10_reverse_rate_constant_per_second": {"rev-vdW-DF2": [9.5, 10.2, 10.6, 11.0], "optB88-vdW": [9.6, 10.2, 10.7, 11.0]}, "desorption_of_its_by_product": {"log10_prefactor_per_second_at_250_C": 19.0, "log10_rate_constant_per_second": {"r²SCAN+rVV10": [3.9, 6.8, 10.1], "rev-vdW-DF2": [3.0, 6.1, 9.6], "optB88-vdW": [4.4, 10.4]}}, "log10_chance_that_a_colliding_molecule_reacts_before_it_leaves": {"r²SCAN+rVV10": [-3.2, -2.2, -1.6, -1.5], "rev-vdW-DF2": [-6.0, -4.4, -3.3, -2.5], "optB88-vdW": [-4.0, -2.8, -2.0, -1.5], "spread": [2.8, 2.2, 1.7, 1.0]}, "log10_rate_per_site_per_second": {"r²SCAN+rVV10": [1.5, 2.6, 3.1, 3.2], "rev-vdW-DF2": [-1.2, 0.3, 1.4, 2.1], "optB88-vdW": [0.8, 2.0, 2.7, 3.2], "spread": [2.7, 2.3, 1.7, 1.1]}}]}, "notes_on_the_results": {"doubts": ["The layer is crowded, in that its weakest molecule gains 0.4 eV less than a lone one in r²SCAN+rVV10. Any one molecule's loss can relieve that, so a fast loss may only thin the layer.", "The face has rearranged under the bound molecule, in that 2 of its Co–C and 1 of its Co–N bonds parted. The binding includes that, and no barrier to it was searched for."]}, "run_times": ["r²SCAN+rVV10 relaxation in our DFT code, with the learned potential PET-OMat choosing the steps, 3 runs (151 atoms): 859 to 6,318 s each on 32 vCPUs (AMD EPYC, Intel Xeon).", "r²SCAN+rVV10 single point in our DFT code, with a search for lower electronic states, 12 runs (140 to 154 atoms): 403 to 2,712 s each on 32 vCPUs (AMD EPYC, Intel Xeon).", "r²SCAN+rVV10 relaxation of a molecule in our DFT code, with the learned potential PET-MAD choosing the steps, 2 runs (3 to 14 atoms): 14 to 57 s each on 8 vCPUs (AMD EPYC, Intel Xeon).", "r²SCAN+rVV10 single point of a molecule in our DFT code, with a search for lower electronic states, 2 runs (3 to 14 atoms): 15 to 83 s each on 8 vCPUs (AMD EPYC, Intel Xeon).", "search for the step's paths with the learned potential PET-MAD and D3(BJ) (154 atoms): 5,060 s on 32 vCPUs (AMD EPYC).", "r²SCAN+rVV10 search for saddles and their ends in our DFT code, with the learned potential PET-MAD choosing the steps (154 atoms): 27,575 s on 32 vCPUs (AMD EPYC).", "r²SCAN+rVV10 relaxation in our DFT code, with the learned potential PET-MAD choosing the steps, 4 runs (140 to 154 atoms): 1,466 to 1,855 s each on 32 vCPUs (AMD EPYC).", "anneals by molecular dynamics, and relaxations with a learned potential, and not DFT (140 atoms): 68 s on one shared H100.", "rev-vdW-DF2 single point of a molecule in our DFT code, with a search for lower electronic states, 2 runs (3 to 14 atoms): 9 to 115 s each on 8 vCPUs (AMD EPYC, Intel Xeon).", "optB88-vdW single point of a molecule in our DFT code, with a search for lower electronic states, 2 runs (3 to 14 atoms): 16 to 118 s each on 8 vCPUs (AMD EPYC, Intel Xeon).", "RPBE single point of a molecule in our DFT code, with a search for lower electronic states, 2 runs (3 to 14 atoms): 6 to 81 s each on 8 vCPUs (AMD EPYC, Intel Xeon).", "rev-vdW-DF2 single point in our DFT code, with a search for lower electronic states (151 atoms): 420 s on 32 vCPUs (Intel Xeon).", "optB88-vdW single point in our DFT code, with a search for lower electronic states (151 atoms): 684 s on 32 vCPUs (Intel Xeon).", "RPBE single point in our DFT code, with a search for lower electronic states (151 atoms): 399 s on 32 vCPUs (Intel Xeon).", "rev-vdW-DF2 single points on 5 structures in our DFT code, with a search for lower electronic states (154 atoms): 1,349 s on 32 vCPUs (AMD EPYC).", "optB88-vdW single points on 5 structures in our DFT code, with a search for lower electronic states (154 atoms): 1,146 s on 32 vCPUs (AMD EPYC).", "RPBE single points on 5 structures in our DFT code, with a search for lower electronic states (154 atoms): 3,574 s on 32 vCPUs (Intel Xeon).", "r²SCAN+rVV10 force constants by finite differences in our DFT code, 9 runs (140 to 154 atoms): 2,236 to 14,723 s each on 32 vCPUs (AMD EPYC, Intel Xeon).", "r²SCAN+rVV10 force constants by finite differences in our DFT code, 2 runs (3 to 14 atoms): 57 to 1,219 s each on 8 vCPUs (AMD EPYC, Intel Xeon)."]}